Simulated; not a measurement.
{"formula": "CuNBr", "space_group": "P2_1/c", "property": "spin–orbit splittings at the band edges", "method": {"name": "r²SCAN with spin–orbit coupling", "program": "dft", "known_error": "In our tests on 11 semiconductors with no atom heavier than tellurium, r²SCAN's split-off energies were typically 5% under the measured ones (in Carrier and Wei, arXiv:cond-mat/0403409), while its gaps are usually too narrow, and its spin splittings have had only one test against measurement (Sakano et al., arXiv:1205.3005)."}, "notes": ["The bands, and so the gap, were made self-consistent with spin–orbit coupling, with no atom moved.", "The crystal has an inversion, which with time reversal keeps every level twofold, so no band's spins are split.", "The remaining notes are on the crystal's structure and ground state.", "r²SCAN binds monovalent Cu in halides too weakly against divalent Cu and the metal, by 0.3 to 0.5 eV for each Cu atom in our tests against measurement. So it makes the real CuCl, CuBr and CuI unstable, and halides with less Cu too stable.", "r²SCAN+rVV10 puts Cu's and Ag's filled d levels too high, so such a compound's gap is typically 1 to 2 eV too narrow, and can close."], "structure": {"cell": {"a": 9.685, "b": 3.969, "c": 6.647, "beta": 89.71}, "sites": [["Cu", "4e", 0.0461, 0.1911, 0.1405], ["N", "4e", 0.4902, 0.6039, 0.0523], ["Br", "4e", 0.19, -0.0194, 0.8535]], "relaxed_in": "r²SCAN+rVV10", "starting_structure": "a calculated one from the Open Quantum Materials Database"}, "values": {"r²SCAN_gap_without_the_coupling_eV": 2.39, "r²SCAN_gap_with_the_coupling_eV": 2.38, "valence_top_at": "Γ", "conduction_bottom_at": "Γ", "valence_spin_splitting_meV": 0, "valence_spin_splitting_coefficient_α_eV_Å": 0, "conduction_spin_splitting_meV": 0, "conduction_spin_splitting_coefficient_α_eV_Å": 0}, "ground_state": {"method": "r²SCAN+rVV10", "program": "dft", "energy_above_hull_meV_per_atom": 43, "magnetic_order": "none"}, "notes_on_the_results": {"notes": ["Without the coupling, neither edge is a threefold level that lies clear of the other bands, so no split-off energy is given."]}, "run_times": {"this_property": ["r²SCAN single point, 2 runs (12 atoms): 13 s (36 k-points) and 21 s (144 k-points) on 4 vCPUs (Intel Xeon).", "r²SCAN single point with band energies (12 atoms, 36 k-points, bands at 100 k-points): 14 s on 16 vCPUs (Intel Xeon).", "r²SCAN single point with band energies (12 atoms, 36 k-points, bands at 5 k-points): 15 s on 4 vCPUs (Intel Xeon).", "r²SCAN+SOC single point with band energies (12 atoms, 36 k-points, with a search for the band edges over many further k-points): 17 s on 16 vCPUs (Intel Xeon).", "Together these used 12 vCPU-minutes."]}}